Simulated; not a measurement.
{"formula": "Ca2NCl", "space_group": "R-3m", "property": "electric field gradients and quadrupole couplings", "method": {"name": "r²SCAN", "program": "our DFT code", "known_error": "In our tests on 74 crystals, 83 quadrupole couplings of various elements lay typically 10% from the measured ones, and within 25% four times in five, though small ones can be far off."}, "notes": ["The gradients are for atoms at rest. Vzz is the tensor's principal value of largest size. A coupling is the size of eQVzz/h, for the isotope's tabulated quadrupole moment Q (Stone, IAEA, INDC(NDS)-0833, 2021).", "The remaining notes are on the crystal's structure and ground state.", "The gap in r²SCAN is typically 20 to 30% too narrow, by our tests."], "values": {"sites": {"Ca": {"Vzz_1e21_V_per_m2": 1.9, "asymmetry": 0.0, "isotope": "43Ca", "quadrupole_coupling_size_MHz": 1.88, "highest_NQR_line_MHz": 0.403}, "N": {"Vzz_1e21_V_per_m2": 1.09, "asymmetry": 0.0, "isotope": "14N", "quadrupole_coupling_size_MHz": 0.54, "highest_NQR_line_MHz": 0.405}, "Cl": {"Vzz_1e21_V_per_m2": 2.67, "asymmetry": 0.0, "Vzz_axis": "along c", "isotope": "35Cl", "quadrupole_coupling_size_MHz": 5.27, "highest_NQR_line_MHz": 2.63}}}, "structure": {"cell": {"a": 3.647, "c": 19.728}, "sites": [["Ca", "6c", 0, 0, 0.2713], ["N", "3a", 0, 0, 0], ["Cl", "3b", 0, 0, 0.5]], "relaxed_in": "r²SCAN", "starting_structure": "a calculated one from the Materials Project"}, "ground_state": {"method": "r²SCAN", "program": "our DFT code", "energy_above_hull_meV_per_atom": 0, "magnetic_order": "none"}, "notes_on_the_results": {"notes": ["By Löwdin's projections, Cl's p orbital along the axis of Vzz holds 1.81 electrons, and the two across it 1.85 each on average. These counts move charge from anions to cations, so they compare only between sites with like neighbours, and to about 0.03 electron. In our tests an imbalance of under 0.2 electron followed the gradient poorly.", "The remaining notes are on the crystal's structure and ground state.", "An estimate puts this formula's other structure higher. It rests on a stored DFT result in ABINIT's r²SCAN, shifted by a fit to the scale of our DFT code's r²SCAN. Only the shift depends on a structure that a learned potential relaxed."]}, "run_times": {"this_property": ["Our DFT code, r²SCAN single point with electric field gradients (4 atoms, 500 k-points): 4 s on 4 vCPUs (AMD EPYC).", "Our DFT code, r²SCAN single point (4 atoms, 500 k-points): 4 s on 4 vCPUs (AMD EPYC).", "Together these used 32 vCPU-seconds."]}}